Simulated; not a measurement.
{"formula": "GaTe", "space_group": "C2/m", "property": "sound speeds, the Debye temperature, and rough estimates of the thermal conductivity", "method": {"name": "Christoffel's equation for sound, starting from the crystal as relaxed in PBE", "program": "dft", "run_in": "PBE", "by_quantity": ["Debye temperature, longitudinal speed of sound, transverse speed of sound: PBE, from the elastic constants"], "in_general": "The elastic constants, from strained cells in the ground state's own method, give the speeds and the Debye temperature. Cahill's model gives the conductivity of a glass, and Slack's formula a rough one for the crystal, with no scattering calculated and the anharmonicity guessed from Poisson's ratio. In our test on 51 measured crystals, with r²SCAN's elastic constants, Slack's was typically off by a factor of 2.6, either way. The ground state's own program gives the stresses. Our own scripts fit the elastic constants to them, and apply the published formulas.", "caveats": ["PBE has no long-range dispersion forces, so any speed that rests on contacts between neutral layers, chains or molecules is unsure."]}, "notes": ["PBE has no long-range dispersion forces, so any speed that rests on contacts between neutral layers, chains or molecules is unsure."], "caution": "Some of these results are doubtful; see the notes after them.", "structure": {"cell": {"a": 18.996, "b": 4.14, "c": 11.141, "beta": 109.45}, "sites": [["Ga", "4i", 0.0619, 0, 0.0844], ["Ga", "4i", 0.2651, 0, 0.6942], ["Ga", "4i", 0.3592, 0, 0.5869], ["Te", "4i", 0.0468, 0, 0.3192], ["Te", "4i", 0.3307, 0, 0.3341], ["Te", "4i", 0.3515, 0, 0.9407]], "relaxed_in": "PBE", "starting_structure": "a measured one from the Crystallography Open Database"}, "values": {"longitudinal_sound_speed_of_a_polycrystal_in_km/s": 1.92, "shear_sound_speed_of_a_polycrystal_in_km/s": 1.14, "Debye_mean_of_the_sound_speeds_in_km/s": 0.83, "highest_sound_speed_in_any_direction_in_km/s": 3.5, "lowest_sound_speed_in_any_direction_in_km/s": 0.44, "acoustic_impedance_of_a_polycrystal_in_MRayl": 9.1, "Debye_temperature_from_the_elastic_constants_in_K": 76, "least_lattice_thermal_conductivity_at_300_K_by_Cahill's_model_in_W/(m_K)": 0.22, "lattice_thermal_conductivity_at_300_K_by_Slack's_formula_in_W/(m_K)": 0.2}, "notes_on_the_results": {"notes": ["Sound, from the elastic constants by the DFT code's PBE: in a polycrystal 1.92 km/s lengthwise and 1.14 in shear, from a bulk modulus of 9.2 GPa, a shear modulus of 6.2 GPa and a density of 4.76 g/cm³. Its acoustic impedance is 9.1 MRayl.", "The three waves' speeds in km/s are 1.59, 1.05 and 0.74 along a; 3.50, 1.85 and 0.44 along b; 2.21, 1.21 and 0.69 along c. Over all directions they range from 0.44 to 3.50.", "Debye temperature: 76 K, from a mean speed of 0.83 km/s, which is over the single crystal's directions and weights the slowest waves most.", "Cahill's model gives 0.22 W/(m K) at 300 K for the conductivity that its lattice would have as a glass, which is roughly the least that it could have.", "Slack's formula gives 0.15 W/(m K) at 300 K, for 12 atoms in the primitive cell and a Grüneisen parameter of 1.39, which is only guessed from Poisson's ratio, 0.23. No scattering of phonons was calculated. That is under the value for a glass, so one of the two estimates has failed here."]}, "run_times": {"this_calculation": ["PBE relaxation in a fixed cell for the elastic constants, 9 runs (12 atoms, 60 k-points): from 8 s (3 steps) to 71 s (5 steps) on 16 vCPUs, summing to 4.5 min."]}}